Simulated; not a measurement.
{"series": "Pt adatoms at steps of Al", "what_changes": "the step", "about": "These values are gathered from the members' own records, and the series may have further members that aren't given here. A pair of members is compared in the methods that have both. The methods disagree on it if two put it in opposite orders, each by more than any stated margin, and it's otherwise too close to tell if one is within that margin. Signs are counted likewise. A percentage is null where the mean size is within the margin. Agreement between methods doesn't show that they're right.", "quantities": [{"quantity": "barrier for hopping along the step's foot, in eV"}, {"quantity": "energy at the step's foot, from the terrace, in eV", "methods_and_checks": ["Plane-wave PAW in the DFT code. Sites and paths were searched on a learned potential that was corrected to each member's first method, and were converged in every semilocal one, while any hybrid's values are single points. The steps lie only four to six rows apart, and wider terraces weren't tried. That, the slab's thinness and its k-mesh can each move a small value by a large part of itself. It is negative where the step's foot binds the adatom more strongly than the terrace does. It wasn't checked against measurements."], "members": [{"member": "a B step (with a triangular microfacet) of Al(111)", "note": "Its own record lists a doubt, and the adatom is only metastable on the surface.", "PBEsol": -1.175, "RPBE": -0.95}, {"member": "an A step (with a square microfacet) of Al(111)", "note": "Its own record lists a doubt, and the adatom is only metastable on the surface.", "PBEsol": -1.175, "RPBE": -0.952}], "agreement": {"margin": 0.02, "all methods": {"on_each_member's_sign": {"agree": 2, "disagree": 0}, "on_each_pair's_order": {"agree": 0, "disagree": 0, "too_close_to_tell": 1}}}}, {"quantity": "adsorption energy at the step's foot, in eV", "methods_and_checks": ["Plane-wave PAW in the DFT code. Sites and paths were searched on a learned potential that was corrected to each member's first method, and were converged in every semilocal one, while any hybrid's values are single points. The steps lie only four to six rows apart, and wider terraces weren't tried. That, the slab's thinness and its k-mesh can each move a small value by a large part of itself. An adsorption energy is from the clean slab and the free atom, and is negative where the atom binds. Against 26 measured adsorption energies of metal atoms, nearly all on metals, r²SCAN+rVV10's median error is 26% (0.53 eV; always guessing the measured median gives 15%), and it binds too strongly in 21. That misses our mark of 10%."], "members": [{"member": "a B step (with a triangular microfacet) of Al(111)", "note": "Its own record lists a doubt, and the adatom is only metastable on the surface.", "PBEsol": -7.925, "RPBE": -6.55}, {"member": "a close-packed step of Al(100)", "PBEsol": -7.911, "RPBE": -6.511}, {"member": "an A step (with a square microfacet) of Al(111)", "note": "Its own record lists a doubt, and the adatom is only metastable on the surface.", "PBEsol": -7.944, "RPBE": -6.563}], "agreement": {"margin": 0.02, "all methods": {"on_each_member's_sign": {"agree": 3, "disagree": 0}, "on_each_pair's_order": {"agree": 1, "disagree": 0, "too_close_to_tell": 2}}}}]}